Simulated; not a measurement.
{"formula": "ScAg4", "space_group": "I4/mmm", "property": "orbital make-up of the electronic states", "method": {"name": "r²SCAN, with Löwdin's projections of the states", "program": "our DFT code", "known_error": "In our tests on 61 crystals, our DFT code and VASP agreed within 0.05 eV on a centre and 1 point on a share nine times in ten, but another choice of orbitals often changes a share by 10 to 60% of itself, and typically moves a centre by 0.1 eV, or by 0.3 for an early metal's d and 0.7 for a metal's p."}, "notes": ["Our DFT code projects the states on free atoms' orbitals, made orthogonal by Löwdin's method, and our own script averages over energy, so counts and shares are approximate.", "A shell's centre is the mean energy of the middle 80% of its filled states, over all its element's atoms, and its marks are the means around their 10% and 90% points. Its count includes its share of the bonds, so a formally empty shell has one too.", "Energies are from the Fermi level, and states are counted down to −12 eV, or −17 for Sc 3d. A shell may have gaps between its marks, so its centre is a mean and needn't be a level. Weight in a distant band can pull a mark far out, and the centre too.", "Densities of states are of both spins, and are converged to about 5%, except beside narrow peaks and in dips. Those at the Fermi level are averaged over about 0.1 eV, so beside a steep edge they take in its tail.", "The d shell of Sc is wide enough to take in part of the neighbours' states, so its weight in the filled states and at the Fermi level can be too high."], "caution": "Some of these results are doubtful; see the notes after them.", "values": {"filled_shells": {"Sc 3d": {"electrons_per_atom": 1.9, "centre_eV": -2.13, "lower_mark_eV": -5.8, "upper_mark_eV": -0.3}, "Ag 4d": {"electrons_per_atom": 9.8, "centre_eV": -5.1, "lower_mark_eV": -6.2, "upper_mark_eV": -3.9}}, "states_at_the_fermi_level_per_eV_per_atom": 0.3, "mean_states_per_eV_per_atom_in_ranges_from_the_fermi_level": {"−1.5 to 0 eV": 0.34, "−0.3 to 0 eV": 0.28, "0 to 0.3 eV": 0.38, "0 to 1.5 eV": 0.61}, "shares_at_the_fermi_level_percent": {"Sc 3d": 44, "Ag 4d": 8, "the rest": 48}, "states_at_the_fermi_level_per_eV_per_atom_of_its_element": {"Sc 3d": 0.66, "Ag 4d": 0.03}}, "structure": {"cell": {"a": 3.502, "c": 14.842}, "sites": [["Sc", "2a", 0, 0, 0], ["Ag", "4e", 0, 0, 0.201], ["Ag", "4e", 0, 0, 0.3978]], "relaxed_in": "r²SCAN", "starting_structure": "a calculated one from the Alexandria database"}, "ground_state": {"method": "r²SCAN", "program": "our DFT code", "energy_above_hull_meV_per_atom": 48, "magnetic_order": "none"}, "notes_on_the_results": {"notes": ["Within 1.5 eV of the Fermi level the density of states, per eV and atom and averaged over about 0.1 eV, is highest (0.94) at +1.35 eV. Within 1.5 eV of the Fermi level it is lowest (0.27) at −0.20 eV.", "The rest of the states lies in shells that aren't named, such as most elements' outer s, or in no orbital, as between the atoms. At the Fermi level it is so large that the named shells are a poor description. Most metals' empty p shells aren't projected on, so their neighbours' counts and shares take in part of that weight.", "The remaining notes are on the crystal's structure and ground state.", "The crystal's relaxation began in space group Immm with 5 atoms in the primitive cell, and ended within 0.03 Å of the higher symmetry of space group I4/mmm.", "The crystal lies 48 meV per atom above another structure of this formula, a measured one (COD 2105374) in space group I4/m."]}, "run_times": {"this_property": ["Our DFT code, r²SCAN single point with density of states (5 atoms, 10×10×10 k-mesh, 19×19×19 k-mesh for the density of states): 21 s on 16 vCPUs (AMD EPYC)."]}}